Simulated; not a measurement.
{"formula": "CrTe2I", "space_group": "C2/m", "property": "relaxed structure and formation energy", "method": {"name": "r²SCAN+rVV10", "program": "dft", "known_error": "On layered crystals in our tests, it missed measured formation enthalpies by 0.08 eV per atom and volumes by 1.9% on average. Its competing phases and elements may have used any of our builds. Put on one zero, their energies agreed within 0.13 meV per atom in nine of ten, but about one magnetic run in fifty ended in another state."}, "notes": ["A learned potential took the relaxation's first steps, and DFT finished it. No distortion of lower symmetry was looked for, except any that an order of spins or orbitals brings, so the crystal may be unstable against one.", "The values with spin–orbit coupling rest on a further run, with no atom moved and the spins started along c. All the others leave it out.", "The hull is built from a list of measured and predicted phases of these elements, in the same method. Most of those were relaxed by a learned potential and then loosely by DFT, which in a few left the potential's cell as it was.", "In our tests the cohesive energies of 22 transition metals missed by 0.4 eV per atom on average, and a compound carries its elements' errors in proportion.", "A label such as Te1 counts that element's sites, in the structure's order.", "Our list of phases has no other structure of this formula, so none was compared.", "Its gap is called direct or indirect in the zone of the magnetic cell, which is twice as large as the crystal's primitive cell and folds its bands.", "Its two gaps alone don't show whether spin–orbit coupling has inverted the bands.", "Without a U, the gap in r²SCAN+rVV10 of a compound with moments on an open d shell can be several times too narrow.", "With spin–orbit coupling a gap in r²SCAN+rVV10 is usually too narrow, unless the bands are inverted, so it needn't be nearer the real one than the gap without.", "r²SCAN+rVV10 can choose the wrong magnetic order, or give one to a crystal that really has none."], "structure": {"cell": {"a": 13.659, "b": 3.951, "c": 9.454, "beta": 101.2}, "sites": [["Cr", "4i", 0.194, 0, 0.3288], ["Te", "4i", 0.1701, 0, 0.6047], ["Te", "4i", 0.1836, 0, 0.0325], ["I", "4i", 0.4514, 0, 0.7578]], "relaxed_in": "r²SCAN+rVV10", "before_relaxation": {"source": "a calculated one from the Open Quantum Materials Database", "space_group": "C2/m", "cell": {"a": 15.068, "b": 3.954, "c": 9.495, "beta": 97.93}, "sites": [["Cr", "4i", 0.1997, 0, 0.3339], ["Te", "4i", 0.1792, 0, 0.6106], ["Te", "4i", 0.19, 0, 0.0406], ["I", "4i", 0.4313, 0, 0.7429]]}}, "values": {"formation_energy_eV_per_atom": -0.386, "energy_above_hull_meV_per_atom": 22, "cohesive_energy_eV_per_atom": 2.94, "band_gap_eV": 0.59, "gap_is_direct": false, "least_direct_gap_eV": 0.69, "density_g_per_cm3": 5.76, "volume_Å3_per_atom": 31.28, "magnetic_order": "antiferromagnetic", "kind_of_order_is_decided_in_this_method": true, "net_moment_μB_per_formula_unit": 0.0, "formation_energy_with_spin_orbit_eV_per_atom": -0.379, "band_gap_with_spin_orbit_eV": 0.38, "dimensions_of_bonding": 2, "is_polar": false, "nearest_neighbours_Å": {"Cr–Te": 2.69, "Cr–I": 2.81}, "neighbours": {"Cr": "4 Te (1 at 2.69, 2 at 2.70 and 1 at 2.78 Å) and 2 I at 2.81 Å [CrTe₄I₂ octahedron, angles 79 to 98°]", "Te1": "3 Cr (1 at 2.69 and 2 at 2.70 Å)", "Te2": "1 Cr at 2.78 Å and 2 Te at 2.83 Å", "I": "2 Cr at 2.81 Å (89° apart)"}, "shortest_distances_of_other_pairs_Å": {"Cr–Cr": 3.85}, "lowest_mixture_of_other_formulas": [{"formula": "CrTeI", "space_group": "F-43m", "share_of_atoms": 0.75, "formation_energy_eV_per_atom": -0.544, "structure_is_from": "our own calculations"}, {"formula": "Te", "share_of_atoms": 0.25}], "energy_above_that_mixture_meV_per_atom": 22}, "notes_on_the_results": {"notes": ["Through its 4 Te and 2 I, Cr shares edges with 4 Cr.", "The strongest bonds, judged by their lengths, form layers, and the shortest contact between those is Te–I at 4.07 Å.", "The formation energy is relative to antiferromagnetic bcc Cr, trigonal Te and solid I₂."]}, "run_times": {"relaxation_and_ground_state": ["The learned potential PET-OMat, first guess at the structure, which DFT may not use (8 atoms): 7 s on 4 vCPUs (AMD EPYC).", "r²SCAN+rVV10 single point, 5 runs (8 atoms, spin-polarised): from 17 s (36 k-points) to 23 s (60 k-points, light settings) on 4 vCPUs (Intel Xeon), summing to 99 s.", "r²SCAN+rVV10 single point, 19 runs (spin-polarised): from 5 s (8 atoms, 150 k-points, light settings) to 20 s (16 atoms, 40 k-points, light settings) on 16 vCPUs, summing to 4.0 min.", "r²SCAN+rVV10 relaxation, 5 runs (spin-polarised): from 10 s (8 atoms, 150 k-points, 2 steps) to 88 s (16 atoms, 90 k-points, 6 steps) on 16 vCPUs, summing to 2.8 min.", "r²SCAN+rVV10 single point with band energies, 4 runs (16 atoms, spin-polarised): from 14 s (40 k-points, bands at 10 k-points) to 74 s (90 k-points, bands at 89 k-points) on 16 vCPUs, summing to 2.2 min.", "r²SCAN+rVV10+SOC single point with band energies, 2 runs (16 atoms, 40 k-points): 67 s (bands at 10 k-points) and 74 s (with a search for the band edges over many further k-points) on 16 vCPUs (Intel Xeon).", "Together these used 3.1 vCPU-hours."]}}